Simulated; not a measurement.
{"formula": "TiTa5Nb4", "space_group": "C2/m", "property": "relaxed structure and formation energy", "method": {"name": "r²SCAN", "program": "dft", "known_error": "On alloys and other crystals with few anions or none in our tests, it missed measured formation enthalpies by 0.05 eV per atom and volumes by 1.5% on average. Its competing phases and elements may have used any of our builds. Put on one zero, their energies agreed within 0.13 meV per atom in nine of ten, but about one magnetic run in fifty ended in another state."}, "notes": ["A learned potential took the relaxation's first steps, and DFT finished it. No distortion of lower symmetry was looked for, except any that an order of spins or orbitals brings, so the crystal may be unstable against one.", "The values with spin–orbit coupling rest on a further run, with no atom moved. All the others leave it out.", "The hull is built from a list of measured and predicted phases of these elements, in the same method. Most of those were relaxed by a learned potential and then loosely by DFT, which in a few left the potential's cell as it was.", "In our tests the cohesive energies of 22 transition metals missed by 0.4 eV per atom on average, and a compound carries its elements' errors in proportion.", "The states at the Fermi level are averaged over about 0.1 eV.", "A label such as Ta1 counts that element's sites, in the structure's order.", "The formation energy is relative to ω-Ti (lower in r²SCAN than its usual form), bcc Ta and bcc Nb.", "Our list of phases has no other structure of this formula, so none was compared."], "values": {"formation_energy_eV_per_atom": 0.019, "energy_above_hull_meV_per_atom": 25, "cohesive_energy_eV_per_atom": 7.0, "band_gap_eV": 0.0, "states_at_fermi_level_per_eV_per_atom": 1.42, "unenhanced_sommerfeld_coefficient_mJ_per_K2_per_mol_of_atoms": 3.34, "density_g_per_cm3": 12.26, "volume_Å3_per_atom": 17.93, "magnetic_order": "none", "formation_energy_with_spin_orbit_eV_per_atom": 0.016, "band_gap_with_spin_orbit_eV": 0.0, "states_at_fermi_level_with_spin_orbit_per_eV_per_atom": 1.44, "dimensions_of_bonding": 3, "is_polar": false, "nearest_neighbours_Å": {"Ta–Nb": 2.82, "Nb–Nb": 2.83, "Ta–Ta": 2.84, "Ti–Ta": 2.86}, "neighbours": {"Ti": "8 Ta (4 at 2.86 and 4 at 3.26 Å) and 6 Nb (4 at 2.86 and 2 at 3.27 Å)", "Ta1": "6 Ta (4 at 2.85 and 2 at 3.28 Å), 2 Ti at 2.86 Å and 6 Nb (2 at 2.87 and 4 at 3.29 Å)", "Ta2": "7 Nb (3 at 2.84 to 2.88 and 4 at 3.29 to 3.31 Å), 6 Ta (4 at 2.84 to 2.86 and 2 at 3.28 to 3.29 Å) and 1 Ti at 2.86 Å", "Ta3": "6 Nb (4 at 2.82 to 2.91 and 2 at 3.35 Å), 6 Ta (4 at 2.84 to 2.85 and 2 at 3.29 to 3.31 Å) and 2 Ti at 3.26 Å", "Nb1": "5 Nb (2 at 2.83, 2 at 2.87 and 1 at 3.29 Å), 8 Ta (4 at 2.84 to 2.91 and 4 at 3.29 to 3.35 Å) and 1 Ti at 3.27 Å", "Nb2": "8 Ta (4 at 2.82 to 2.88 and 4 at 3.29 to 3.31 Å), 4 Nb (2 at 2.83, 1 at 3.29 and 1 at 3.33 Å) and 2 Ti at 2.86 Å"}, "lowest_mixture_of_other_formulas": [{"formula": "Ta2Nb3", "space_group": "C2/m", "share_of_atoms": 0.667, "formation_energy_eV_per_atom": -0.005, "structure_is_by_analogy": true}, {"formula": "Ta", "space_group": "P-42_1m", "share_of_atoms": 0.233, "formation_energy_eV_per_atom": -0.01, "lies_below_the_elements_reference": true, "structure_is_from": "the Materials Project"}, {"formula": "Ti", "share_of_atoms": 0.1}], "energy_above_that_mixture_meV_per_atom": 25}, "structure": {"cell": {"a": 13.646, "b": 4.652, "c": 5.712, "beta": 98.44}, "sites": [["Ti", "2a", 0, 0, 0], ["Ta", "2c", 0, 0, 0.5], ["Ta", "4i", 0.1995, 0, 0.8993], ["Ta", "4i", 0.4021, 0, 0.2913], ["Nb", "4i", 0.1995, 0, 0.3964], ["Nb", "4i", 0.3996, 0, 0.7954]], "relaxed_in": "r²SCAN", "before_relaxation": {"source": "a calculated one from the Alexandria database", "space_group": "C2/m", "cell": {"a": 13.645, "b": 4.68, "c": 5.743, "beta": 98.32}, "sites": [["Ti", "2a", 0, 0, 0], ["Ta", "2c", 0, 0, 0.5], ["Ta", "4i", 0.1995, 0, 0.8991], ["Ta", "4i", 0.402, 0, 0.293], ["Nb", "4i", 0.1992, 0, 0.3964], ["Nb", "4i", 0.3996, 0, 0.7966]]}}, "notes_on_the_results": {"notes": ["The relaxed crystal is itself among the listed phases, one from Alexandria.", "No lower state came from starting with parallel or opposed spins."]}, "run_times": {"relaxation_and_ground_state": ["The learned potential PET-MAD, first guess at the structure, which DFT may not use (10 atoms): 13 s on 4 vCPUs (AMD EPYC).", "r²SCAN single point, 4 runs (10 atoms): from 12 s (240 k-points, light settings) to 22 s (50 k-points, spin-polarised) on 4 vCPUs (AMD EPYC), summing to 66 s.", "r²SCAN single point, 17 runs: from 11 s (10 atoms, 192 k-points, spin-polarised, light settings) to 34 s (20 atoms, 120 k-points, spin-polarised, light settings) on 16 vCPUs (AMD EPYC), summing to 5.3 min.", "r²SCAN relaxation, 2 runs (10 atoms): 16 s (240 k-points, 6 steps) and 23 s (576 k-points, 4 steps) on 16 vCPUs (AMD EPYC).", "r²SCAN single point with band energies (10 atoms, 270 k-points, bands at 341 k-points): 16 s on 16 vCPUs (AMD EPYC).", "r²SCAN single point with density of states (10 atoms, 135 k-points, 1,080-point k-mesh for the density of states): 12 s on 16 vCPUs (AMD EPYC).", "r²SCAN+SOC single point with density of states (10 atoms, 135 k-points, 1,080-point k-mesh for the density of states): 33 s on 16 vCPUs (AMD EPYC).", "Together these used 2.0 vCPU-hours."]}}